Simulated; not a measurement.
{"film": "CoSi", "face": "CoSi(100)", "precursor": "CoCl2", "co_reactants": ["SiH3Cl"], "about": "A calculated cycle of thermal atomic layer deposition (ALD), in growth on one face of the film itself, so it says nothing of nucleation on another material. Its values are calculated, and use a measurement only where they say so. The precursor and the process may never have been tried, and volatility wasn't calculated. * marks an adsorbed species, (g) a gas and (s) a solid. Formulas show which atoms are joined, and no multiple bonds.", "caveat": "In rev-vdW-DF2's tests of this slab with Cl, CO and an adatom, a finer k-mesh than the energies' moved an energy of adsorption by up to 0.008 eV (0.5%), a wider cell (where the site was the same) by 0.005 eV (0.3%), and more held layers by 0.01 eV (0.7%), where the percentages are of those energies' mean size. The clean slab has no moment in rev-vdW-DF2, but r²SCAN+rVV10 has a magnetic state that is 20 meV an atom lower, which isn't used.", "series": ["Thermal ALD on CoSi(100) with SiH3Cl, in which the metal's precursor changes", "Thermal ALD on CoSi(100) from CoCl2, in which the co-reactant changes", "Thermal ALD from CoCl2 and SiH3Cl, in which the film or its face changes"], "conditions": "CoCl2 at 10 Pa for 2 s, then SiH3Cl at 100 Pa for 10 s, each followed by 5 s in vacuum. Single CoCl2 units are in equilibrium with larger molecules, which are taken to land as such units with no barrier.", "method": {"slab": "The slab was cut from the crystal at rev-vdW-DF2's lattice (a = 4.419 Å), and is 7.5 Å thick, with its lowest 50% of atoms held and Co and Si outermost. In rev-vdW-DF2 it had the lowest surface energy, by only 1 to 3%, of 29 endings of 6 low-index faces that aren't polar, each in its smallest cell, at chemical potentials midway between those of the film's equilibria with its two neighbouring solids.", "dft": "Plane-wave PAW DFT in our DFT code. Each adsorbed fragment and each step was calculated alone on a slab about 11 to 14 Å wide. Learned potentials proposed poses and paths, and rev-vdW-DF2 gave the structures and the adsorbates' harmonic vibrations. r²SCAN+rVV10, optB88-vdW and RPBE are single points on those. optB88-vdW is close kin to rev-vdW-DF2, so their agreement shows little. RPBE has no dispersion, and can leave a molecule unbound on those structures, which acts as a false barrier to its landing, so its kinetics means little for bulky precursors. r²SCAN+rVV10 would make this slab a magnet, so for states with a moment it ran without spin, and rev-vdW-DF2's change with spin was added. ", "network": "The steps were listed by rule: the loss of each ligand, the scissions of small fragments, chosen transfers of H and of ligands, and the ways to volatile products. A step outside that list may be faster. A metal complex or silane that any of our cycles doses is taken only in the pose in which it lands, even where a step makes it on the face. Some have a form that is lower by 0.2 to about 2 eV, so such a step can be far too slow.", "rates": "Harmonic transition-state theory, on the adsorbates' own modes less a saddle's lowest, with those under 50 cm⁻¹ raised to that, and ideal gases with their full entropy. There's no tunnelling, and equivalent paths count once. Diffusion and a molecule's landing in its adsorbed state are assumed to have no barrier. An atom joins or leaves a solid, with no barrier, as a bare adatom. On a flat face a lone one usually lies well above the solid, so the last ligand may leave more easily at a real step or island. A metal atom can also do so with one of the face's O, as at a kink, and in a further run with one halogen. Either can give etching, which may or may not be real. Where DFT's layers of a compound film's own elements, or of Al or Zn, gather into islands, atoms also pass straight between those and the solids, which can speed etching as well as growth, though a step's values are a lone adatom's. Other atoms first have to leave theirs.", "simulation": "Our own mean-field rate equations, with 15 sites a nm² and nothing fitted to measurements, ran from the clean face for up to 100 cycles. Residues can go on building up for thousands, so even a growth that isn't marked as still changing may later fall, or stop. By-products never return, one with a metal, Si or B but no C or H leaves no faster than its vapour pressure in that functional allows (where it isn't also a reactant, and the calculated solids and 100 Pa of O2 can make it up; RPBE's is often many powers of ten above the others', and can give false etching), and the face keeps its structure. In a cycle, residues stay on top and block the face, and a solid that their chemical potentials favour is only noted. The precursor was also run by itself, on the steps that all its cycles on this face share, and once more with its metal's carbides, nitrides, oxides and phosphides free to grow and one atomic layer of the film within reach. Any carbon of its own can also become graphite, with no barrier, in a third such run, and in no other. In those three its own O, and its N except on a nitride, are crowded as its other fragments are. No other solid has a surface of its own, so the model can miss the growth of an oxide that ends a real window. The cycles ended sooner only where they repeated exactly, or were very slow to integrate. Any others are marked as still changing if their deposit varied by over 5% plus 0.005 atoms a nm² in the last 30, unless they swing. A swing's mean can depend on the time steps. The metal and each calculated compound of the film's two elements can grow, with no barrier to nucleation or to mixing, though a bare metal atom reaches a compound only through its pure solid, and one atomic layer of the earlier film can react in each cycle, or in the whole of a reactant's run by itself. Many windows rest on that depth. Si or B that nothing takes up stays adsorbed, so its dose limits itself by assumption. Bare foreign adatoms that are under 1e-20 a site name no solid, unless the face also holds islands of them, or bare carbon chains.", "crowding": "A fragment's binding weakens as in DFT's layers of it, or of one with the same two or more atoms other than H, and steeply beyond the densest, which a small cell can make too sharp for a large ligand. Any other, and NH3, is raised by the layer's spreading pressure times its van der Waals footprint, and if it's volatile by at most its binding. Any attraction in DFT's layers is left out, unless single atoms gather into islands. A gas with a calculated vapour pressure counts as volatile above 1e-4 Pa, a sharp switch that can itself start or stop the growth. Only this cycle's own layers lend their curves, so another cycle on this face may crowd the same fragment differently. A molecule that may lie on top of the layer takes almost no room, so one that evaporates slowly can pile up past a layer. A metal complex's saddle is raised as its reactants are, and any other by the mean of its two sides. There are no hydrogen bonds between unlike species, so NH3 and H2O are hindered too much. In 5678 of our rev-vdW-DF2 calculations of a fragment or a saddle in a layer of another, made after this rule was chosen, the mean rise was 0.52 eV, and 0.80 eV by this rule, whose mean error was 0.50 eV (77% of the rises' mean size). 40% of those layers were of O, CO, Cl or F, and 75% on pure metals. A full layer can jam, since a step's products need their whole size in it, which can give a false lack of growth. Growth can be very sensitive to those sizes: making one residue 7% smaller cut one cycle's a hundredfold, and giving fragments that differ only in H their own sizes, in place of one, moved some onsets by over 200 K, in several functionals alike. The model also assumes that H crowds only H, that bare metal atoms crowd only each other, that a co-reactant's own O, N, halogen, Si, B, Al or Zn species crowd only each other (but for O beside a halide or oxide precursor), and that all the rest crowd each other. In DFT's layers those groups do crowd each other. The assumption stands in for a real layer's defects and for reactions on top of it, so the groups' amounts can add up to more than a real face holds. One further run has a single group."}, "checks_against_measurements": ["This model missed our pass mark against published processes (70% of each outcome right, and temperatures within 50 K, better than guessing their median and 75% in order). So did an earlier version, whose cases guided its changes. It ran at its own doses, on flat faces, and is fitted to no case, but wasn't built blind to any. Growth counted, self-limited or not, at any temperature that the paper tried, unless one foreign solid stayed favoured. The figures are rev-vdW-DF2's. Its new cases are too few for a pass. Of 6 processes that grew the metal, it grew it in 3, but all of those are just old cases with one more dose. In 6 that grew an oxide or a nitride, it grew no metal, but nothing else either. For 7 precursors, its temperatures of decomposition were a mean 219 K from the published ones (42% of the absolute temperature; +162 K with its sign), or 120 K (23%; +40 K) if their carbon can become graphite, against 85 K for guessing their median. Many of the published ones are only upper bounds, and one is disputed. On the old cases, which are no test of the changes, it grew the metal in 19 of the 24 that did (RPBE in 4, and rev-vdW-DF2 in 2 if every adsorbate crowds every other), and wrongly in 3 of the 11 that didn't. It was off by 78 K (16%; +58 K) in 18 lowest reported temperatures of growth, against 47 K for guessing, and by 267 K (50%; +255 K) in 8 of decomposition, or 126 K (24%; +37 K) with graphite, against 86 K. Temperatures outside 50 to 650 °C count as those ends, and without graphite 9 of the 15 precursors didn't decompose below 650 °C. Most of the processes that grew the metal burn the ligands of Ru, Rh or Ir, and none confirms the model's growth from a chloride, or of a silicide or an aluminide.", "Against the tabulated enthalpies of 26 whole reactions of 12 precursors (halides, carbonyls and RuO₄), for each molecule of precursor, the mean absolute error was 1.57 eV (47% of the mean size) in rev-vdW-DF2, 1.59 (47%) in r²SCAN+rVV10, 1.94 (57%) in optB88-vdW and 1.76 (52%) in RPBE. Every one was too far uphill in every method, so the methods' spread doesn't show this error. VASP repeated three of them in all but RPBE, and was a further 0.05 to 0.36 eV uphill (2% to 13% of the error). In rev-vdW-DF2, 93 differences between them of over 0.3 eV (5.1 on average) were 15% off, and 95% had the right sign. So rev-vdW-DF2 missed our pass mark (0.5 eV and 15%). For 3 that burn two precursors' ligands, the mean absolute error was 5.53 eV (8.9% of the mean size) in rev-vdW-DF2, 4.46 (7.1%) in r²SCAN+rVV10, 5.67 (9.1%) in optB88-vdW and 4.88 (7.8%) in RPBE. So rev-vdW-DF2 missed our pass mark (the same).", "Against 15 barriers of small molecules on Ru, Rh, Ir and NiAl, derived from measurements (three are those of functionals that match molecular beams, one of them RPBE), the mean absolute error was 0.41 eV (46% of the mean size) in rev-vdW-DF2, 0.50 (55%) in r²SCAN+rVV10, 0.35 (39%) in optB88-vdW and 0.16 (18%) in RPBE. On average rev-vdW-DF2 put the 7 from the gas 0.56 eV (77%) too low, the 5 splittings on the surface 0.29 eV (31%) too low and the 3 recombinations 0.28 eV (22%) too high. In rev-vdW-DF2, 29 differences between them of over 0.2 eV (0.87 on average) were 58% off, and 86% had the right sign. So rev-vdW-DF2 missed our pass mark (0.2 eV and 25%, with differences under 50% off and 85% right in sign). RPBE met it. Trends between faces are barely tested. No measured case had a halogen, a precursor or a large ligand, or was on Mo or a silicide.", "Against 9 binding energies of H, O and small molecules on Ru, Rh and Ir, derived from measurements, the mean absolute error was 0.33 eV (29% of the mean size) in rev-vdW-DF2, 0.49 (43%) in r²SCAN+rVV10, 0.33 (29%) in optB88-vdW and 0.29 (25%) in RPBE. In rev-vdW-DF2, all of them were too strong. RPBE's error is mostly that of NH₃ and two alkanes, which it binds too weakly or not at all. In rev-vdW-DF2, 7 differences between them of over 0.2 eV (0.61 on average) were 25% off, and 100% had the right sign. So rev-vdW-DF2 missed our pass mark (0.2 eV and 25%, with differences under 50% off and 85% right in sign). Trends between faces are barely tested. No measured case had a halogen, a precursor or a large ligand, or was on Mo or a compound."], "this_network": {"fragments": 23, "steps": {"with a saddle": 29, "dropped, since a fragment of theirs falls apart by itself": 1}, "layers": 7}, "how_steps_are_given": "Each functional's list is the reaction energy and the barrier (electronic, in eV), and log10 of the rate constant per second at 200, 300 and 400 °C. All are for the bare face, and count from reactants that lie apart, so crowding changes them. A rate is the constant times each reactant's coverage, and a landing's is for one site at its dose's pressure. The bonds and the prefactor are rev-vdW-DF2's, and the prefactor goes with the electronic barrier at 300 °C. The lists of fastest steps rank only scissions, chosen transfers and desorption, and not additions or most other reverse steps, which may be faster.", "cycle": {"simulation": "rev-vdW-DF2's at 250 °C", "outcome": "self-limited growth, off the film's composition; a dose converts or removes nearly all of the main solid within reach, so the amounts may depend on that assumed depth", "its last cycle's balance for each Co atom, to two figures, without traces but with side reactions, which an endless supply of gas can make huge": "0.5 [CoCl2]2(g) + 5 SiH3Cl(g) → CoSi2(s) + 0.94 SiHCl3(g) + 2.1 SiCl2(g) + 7.1 H2(g)", "route": "One closed route along that cycle's net flows, for one unit of CoSi2. Others run beside it, so its net reaction needn't be the balance.", "net": {"reaction": "1/2 [CoCl2]2(g) + 6 SiH3Cl(g) → CoSi2(s) + 4 SiCl2(g) + 9 H2(g)", "electronic energy, and free energy at 200, 300 and 400 °C with each gas at 1 bar, in eV": {"rev-vdW-DF2": [1.23, -2.75, -3.48, -4.22], "r²SCAN+rVV10": [3.26, -0.72, -1.45, -2.19], "optB88-vdW": [1.71, -2.27, -3.0, -3.74], "RPBE": [2.11, -1.87, -2.6, -3.34]}, "agreement": "The functionals agree on the sign at 300 °C, where they differ by up to 2.03 eV, or 77% of its mean size.", "by_other_methods": {"about": "Enthalpy at 298 K, partly from measurement. The gases and the solid's free atoms are in each method, in Gaussians, with rev-vdW-DF2's vibrations. The atoms condense by their elements' measured enthalpies of sublimation (CRC Handbook, 2000), and a compound forms from its elements in rev-vdW-DF2. It has no spin–orbit coupling, whose lowering of a heavy atom would put deposition further downhill. No rate or simulation uses it. Against the tabulated enthalpies of 12 reductions of gaseous halides and oxides by H₂, the mean absolute error was 0.46 eV (20% of the mean size) in ωB97M-V, 0.55 (23%) in ωB97M(2) and 0.35 (15%) in CCSD(T). So ωB97M-V missed our pass mark (0.5 eV and 15%). On the 26 reactions by which the slabs' methods were checked, the mean absolute error was 0.72 eV (21% of the mean size) in ωB97M-V, 0.85 (25%) in ωB97M(2) and 0.32 (9.4%) in CCSD(T). On the 3 that burn ligands, the mean absolute error was 1.68 eV (2.7% of the mean size) in ωB97M-V, 1.68 (2.7%) in ωB97M(2) and 0.32 (2.1%) in CCSD(T) (on the 1 that gave a value). No scored case had Rh or Ir. The double hybrid ωB97M(2) can break down on Ni and Co complexes: it gives 4.0 eV for Ni(CO)4 → Ni + 4 CO, over twice CCSD(T)'s 1.9. No scored case had Co.", "enthalpy_at_25_°C_eV": {"ωB97M-V": 2.02, "ωB97M(2)": 2.4}}}, "doses": [{"dose": "CoCl2", "sum": "1/2 [CoCl2]2(g) + 2 Si* → CoSi(s) + SiCl2(g)", "steps": [{"step": "[CoCl2]2(g) → 2 CoCl2*", "times": "1/2", "rev-vdW-DF2": [-6.4, 0.0, 3.7, 3.6, 3.3], "r²SCAN+rVV10": [-5.46, 0.0, 3.7, 3.5, 2.7], "optB88-vdW": [-6.22, 0.0, 3.7, 3.6, 3.1], "RPBE": [-4.17, 0.0, 3.1, 1.4, 0.1]}, {"step": "CoCl2* + Si* → CoCl* + SiCl*", "note": "Its top is the highest of several saddles.", "rev-vdW-DF2": [0.44, 0.44, 8.8, 9.7, 10.3], "r²SCAN+rVV10": [0.62, 0.62, 6.9, 8.1, 9.0], "optB88-vdW": [0.41, 0.41, 9.0, 9.9, 10.5], "RPBE": [0.32, 0.32, 10.1, 10.8, 11.3], "bonds_at_the_saddle": "Co–Cl 3.08 Å, Cl–Si 2.11 Å", "log10_prefactor": 13.5}, {"step": "CoCl* → Co* + Cl*", "rev-vdW-DF2": [0.78, 0.8, 4.3, 5.8, 6.8], "r²SCAN+rVV10": [0.9, 0.92, 3.1, 4.7, 5.9], "optB88-vdW": [0.78, 0.79, 4.4, 5.8, 6.9], "RPBE": [0.73, 0.74, 4.9, 6.3, 7.2], "bonds_at_the_saddle": "Co–Cl 3.19 Å", "log10_prefactor": 12.8}, {"step": "SiCl* + Cl* → SiCl2*", "rev-vdW-DF2": [0.06, 0.29, 9.2, 9.8, 10.2], "r²SCAN+rVV10": [-0.01, 0.22, 10.1, 10.5, 10.8], "optB88-vdW": [0.06, 0.28, 9.3, 9.9, 10.2], "RPBE": [0.01, 0.2, 10.2, 10.6, 10.9], "bonds_at_the_saddle": "Cl–Si 3.58 Å", "log10_prefactor": 12.4}, {"step": "SiCl2* → SiCl2(g)", "rev-vdW-DF2": [2.42, 2.42, -7.8, -3.5, -0.5], "r²SCAN+rVV10": [2.89, 2.89, -12.8, -7.6, -4.0], "optB88-vdW": [2.29, 2.29, -6.4, -2.4, 0.5], "RPBE": [1.55, 1.55, 1.5, 4.1, 6.0], "log10_prefactor": 17.8}, {"step": "Co* → Co(s)", "note": "r²SCAN+rVV10's energy is left out, since the adatom's borrowed change with spin wouldn't cancel against the solid's own. That functional's simulation still uses it.", "reaction_energy_eV": {"rev-vdW-DF2": -1.12, "optB88-vdW": -1.08, "RPBE": -0.96}}, {"step": "1/2 Co(s) + Si* → 1/2 CoSi2(s)", "times": "2", "reaction_energy_eV": {"rev-vdW-DF2": -0.59, "r²SCAN+rVV10": -0.55, "optB88-vdW": -0.58, "RPBE": -0.57}}, {"step": "CoSi2(s) → CoSi(s) + Si*", "reaction_energy_eV": {"rev-vdW-DF2": 0.09, "r²SCAN+rVV10": 0.16, "optB88-vdW": 0.17, "RPBE": 0.09}}]}, {"dose": "SiH3Cl", "sum": "CoSi(s) + 6 SiH3Cl(g) → CoSi2(s) + 3 SiCl2(g) + 9 H2(g) + 2 Si*", "steps": [{"step": "SiH3Cl(g) → SiH3Cl*", "times": "6", "rev-vdW-DF2": [-1.57, 0.0, 5.0, 5.0, 4.9], "r²SCAN+rVV10": [-1.78, 0.0, 5.0, 5.0, 4.9], "optB88-vdW": [-1.49, 0.0, 5.0, 5.0, 4.9], "RPBE": [-0.74, 0.0, 5.0, 5.0, 4.9]}, {"step": "SiH3Cl* → SiH2Cl* + H*, with no saddle by assumption", "times": "6", "note": "Many starts of SiH3Cl* fell apart as they relaxed on the learned potential PET-MAD, so the simulation lets it split and rejoin with no saddle, beside any path that has one. DFT didn't test that.", "reaction_energy_eV": {"rev-vdW-DF2": -0.18, "r²SCAN+rVV10": -0.25, "optB88-vdW": -0.03, "RPBE": -0.08}}, {"step": "SiH2Cl* → SiHCl* + H*", "times": "6", "rev-vdW-DF2": [0.26, 0.26, 10.8, 11.3, 11.7], "r²SCAN+rVV10": [0.28, 0.28, 10.5, 11.1, 11.5], "optB88-vdW": [0.25, 0.25, 10.8, 11.4, 11.7], "RPBE": [0.22, 0.22, 11.2, 11.6, 12.0], "bonds_at_the_saddle": "Si–H 2.37 Å", "log10_prefactor": 13.6}, {"step": "SiHCl* → SiCl* + H*", "times": "6", "rev-vdW-DF2": [0.07, 0.26, 10.9, 11.3, 11.6], "r²SCAN+rVV10": [0.17, 0.22, 11.2, 11.6, 11.9], "optB88-vdW": [0.08, 0.28, 10.7, 11.2, 11.5], "RPBE": [0.1, 0.15, 12.0, 12.3, 12.5], "bonds_at_the_saddle": "Si–H 2.40 Å", "log10_prefactor": 13.6}, {"step": "SiCl* → Cl* + Si*", "times": "3", "rev-vdW-DF2": [0.03, 0.09, 11.6, 11.8, 11.9], "r²SCAN+rVV10": [-0.03, 0.1, 11.5, 11.7, 11.8], "optB88-vdW": [0.04, 0.09, 11.7, 11.8, 11.9], "RPBE": [-0.03, 0.09, 11.7, 11.8, 11.9], "bonds_at_the_saddle": "Si–Cl 3.07 Å", "log10_prefactor": 12.6}, {"step": "SiCl* + Cl* → SiCl2*", "times": "3", "values": "as above"}, {"step": "SiCl2* → SiCl2(g)", "times": "3", "values": "as above"}, {"step": "CoSi(s) + Si* → CoSi2(s)", "reaction_energy_eV": {"rev-vdW-DF2": -0.09, "r²SCAN+rVV10": -0.16, "optB88-vdW": -0.17, "RPBE": -0.09}}, {"step": "2 H* → H2*", "times": "9", "rev-vdW-DF2": [-0.21, 0.22, 11.6, 12.0, 12.3], "r²SCAN+rVV10": [-0.26, 0.16, 12.2, 12.5, 12.7], "optB88-vdW": [-0.2, 0.26, 11.1, 11.6, 11.9], "RPBE": [-0.21, 0.26, 11.1, 11.6, 11.9], "bonds_at_the_saddle": "H–H 1.97 Å", "log10_prefactor": 13.9}, {"step": "H2* → H2(g)", "times": "9", "rev-vdW-DF2": [0.66, 0.66, 8.5, 9.6, 10.3], "r²SCAN+rVV10": [0.83, 0.83, 6.6, 8.0, 9.0], "optB88-vdW": [0.59, 0.59, 9.2, 10.2, 10.8], "RPBE": [0.44, 0.44, 10.8, 11.5, 11.9], "log10_prefactor": 15.3}]}]}, "competing_reactions": {"fastest_steps_of_each_reactant_and_ligand": {"CoCl2*": [{"step": "CoCl2* + Si* → CoCl* + SiCl*", "values": "as above"}, {"step": "CoCl2* → CoCl* + Cl*", "rev-vdW-DF2": [0.47, 0.65, 6.1, 7.3, 8.1], "r²SCAN+rVV10": [0.59, 0.76, 4.9, 6.3, 7.3], "optB88-vdW": [0.45, 0.64, 6.2, 7.4, 8.2], "RPBE": [0.29, 0.5, 7.6, 8.5, 9.2], "bonds_at_the_saddle": "Co–Cl 3.15 Å", "log10_prefactor": 13.0}, {"step": "CoCl2* + SiH3* → CoCl* + SiH3Cl*", "rev-vdW-DF2": [0.53, 0.93, 3.3, 5.1, 6.3], "r²SCAN+rVV10": [0.74, 1.13, 1.2, 3.3, 4.8], "optB88-vdW": [0.41, 0.82, 4.5, 6.1, 7.1], "RPBE": [0.33, 0.75, 5.2, 6.7, 7.6], "bonds_at_the_saddle": "Co–Cl 2.72 Å, Cl–Si 2.81 Å", "log10_prefactor": 13.2}, {"step": "CoCl2* → CoCl2(g)", "rev-vdW-DF2": [3.98, 3.98, -23.7, -16.4, -11.4], "r²SCAN+rVV10": [3.44, 3.44, -17.9, -11.7, -7.4], "optB88-vdW": [3.85, 3.85, -22.3, -15.3, -10.5], "RPBE": [2.61, 2.61, -9.1, -4.4, -1.1], "log10_prefactor": 18.5}], "SiH3Cl*": [{"step": "SiH3Cl* → SiH2Cl* + H*, with no saddle by assumption", "values": "as above"}, {"step": "SiH3Cl* → SiH2Cl* + H*", "rev-vdW-DF2": [-0.18, 0.35, 10.3, 10.8, 11.2], "r²SCAN+rVV10": [-0.25, 0.38, 9.9, 10.5, 11.0], "optB88-vdW": [-0.03, 0.37, 10.0, 10.6, 11.0], "RPBE": [-0.08, 0.35, 10.2, 10.8, 11.2], "bonds_at_the_saddle": "Si–H 2.68 Å", "log10_prefactor": 13.9}, {"step": "SiH3Cl* → SiH3* + Cl*", "rev-vdW-DF2": [-0.06, 0.4, 8.7, 9.4, 9.9], "r²SCAN+rVV10": [-0.15, 0.44, 8.2, 9.1, 9.6], "optB88-vdW": [0.04, 0.38, 8.8, 9.6, 10.0], "RPBE": [-0.04, 0.38, 8.8, 9.6, 10.1], "bonds_at_the_saddle": "Si–Cl 2.86 Å", "log10_prefactor": 12.9}, {"step": "SiH3Cl* → SiH3Cl(g)", "rev-vdW-DF2": [1.57, 1.57, 0.5, 3.3, 5.2], "r²SCAN+rVV10": [1.78, 1.78, -1.8, 1.4, 3.6], "optB88-vdW": [1.49, 1.49, 1.3, 3.9, 5.7], "RPBE": [0.74, 0.74, 9.3, 10.6, 11.4], "log10_prefactor": 17.0}]}, "the_precursor_alone": {"about": "One dose and purge of the precursor on the clean face at 400 °C, in rev-vdW-DF2's simulation.", "gases_given_off_less_taken_up_per_nm2": {"[CoCl2]2(g)": -6.5, "SiCl4(g)": 6.0, "CoCl2(g)": -5.8, "Cl2(g)": 1.6, "SiCl2(g)": 1.5}, "left_on_each_nm2": {"CoCl2*": 3.7}, "doubt": "For its gases to leave at 400 °C, the model's crowding has to weaken their binding: Cl2's by at least 1.8 eV. On a real face they may stay, or react in another way.", "one_of_its_routes": "[CoCl2]2(g) → 2 CoCl2*", "steps": [{"step": "[CoCl2]2(g) → 2 CoCl2*", "values": "as above"}]}, "by_thermodynamics": {"about": "Each reactant's most favourable overall reaction by itself or with the film, whatever its rate, among the calculated solids and this network's gases, by rev-vdW-DF2's free energy at 300 °C.", "CoCl2": {"reaction": "4 CoSi(s) + [CoCl2]2(g) → 3 Co2Si(s) + SiCl4(g)", "electronic energy, and free energy at 200, 300 and 400 °C with each gas at 1 bar, in eV": {"rev-vdW-DF2": [-3.64, -3.27, -3.19, -3.11], "r²SCAN+rVV10": [-2.62, -2.24, -2.16, -2.09], "optB88-vdW": [-3.65, -3.27, -3.19, -3.12], "RPBE": [-2.72, -2.35, -2.27, -2.19]}, "agreement": "The functionals agree on the sign at 300 °C, where they differ by up to 1.03 eV, or 38% of its mean size."}, "SiH3Cl": {"reaction": "3/4 CoSi(s) + SiH3Cl(g) → 3/4 CoSi2(s) + 1/4 SiCl4(g) + 3/2 H2(g)", "electronic energy, and free energy at 200, 300 and 400 °C with each gas at 1 bar, in eV": {"rev-vdW-DF2": [-0.33, -0.67, -0.73, -0.79], "r²SCAN+rVV10": [-0.36, -0.69, -0.75, -0.82], "optB88-vdW": [-0.27, -0.6, -0.66, -0.72], "RPBE": [-0.12, -0.45, -0.51, -0.57]}, "agreement": "The functionals agree on the sign at 300 °C, where they differ by up to 0.24 eV, or 36% of its mean size."}}, "decomposition_in_the_gas": {"method": "Single points in Gaussian bases in our DFT code, on PBE0-D3(BJ) structures, for the single steps that a search with the learned potential OrbMol-v2 found likeliest. Saddles have transition-state theory's rates, and bonds that break without one a ceiling, from rejoining at every collision. The rates are for 10 Pa of the vapour in 100 Pa of N2, and are forward ones alone, so less is lost where the products rejoin. Surfaces, chains and routes of several steps aren't counted, and can be far faster. Against 5 measured rates of silanes' and aluminium alkyls' eliminations at high pressure, the rates were off by a mean factor of 18.1 in ωB97M-V, 19.8 in PBE0-D3(BJ) and 86.0 in r²SCAN-D4. As free-energy barriers, in ωB97M-V, 8 differences between them of over 0.2 eV (0.68 on average) were 29% off, and 100% had the right sign. So ωB97M-V missed our pass mark (tenfold, with differences under 50% off and 85% right in sign). No transition metal's rate was checked, nor the slowing at low pressure. These rates aren't in the simulation.", "CoCl2": {"fastest_at_400_°C": "CoCl2 → CoCl + Cl", "doubts": ["The splitting of Co2Cl4 isn't counted as decomposition. In ωB97M-V, under 0.1% of the formula units in 10 Pa are single CoCl2 at 100 °C, and 99.2% at 400 °C. The total lacks their reactions with each other, and the oligomers' own channels."], "log10 of a ceiling on the calculated channels' forward rate per second at 200, 300 and 400 °C": {"ωB97M-V": [-34.8, -26.1, -20.5], "PBE0-D3(BJ)": [-35.9, -26.8, -21.1], "r²SCAN-D4": [-36.8, -27.6, -21.7], "ωB97M(2)": [-34.3, -25.6, -20.1], "CCSD(T)": [-36.7, -27.6, -21.9]}}, "SiH3Cl": {"fastest_at_400_°C": "SiH3Cl → SiHCl + H2", "log10 of the calculated channels' forward rate per second at 200, 300 and 400 °C": {"ωB97M-V": [-16.1, -11.2, -7.7], "PBE0-D3(BJ)": [-14.9, -10.2, -6.9], "r²SCAN-D4": [-14.4, -9.8, -6.6], "ωB97M(2)": [-17.2, -12.1, -8.5], "CCSD(T)": [-16.5, -11.5, -8.0]}}}}, "simulated_growth": {"about": "Simulated every 25 °C. Growth is the metal's atoms a nm² in the last cycle, and counts from 0.15. It's unlimited, as in chemical vapour deposition, if it's over 30 or if a dose of the precursor by itself still deposits over a quarter as much after 200 to 1,900 s of it, on the shared steps, which lack any traps or routes that this cycle's add. That deposit may then still be changing, by tenfold or more. What one reactant deposits otherwise is named at about that share, and etching is a net loss of the metal. Such rates assume an endless supply of gas. Self-limited growth needn't be saturated, since the cycle may clear the residues that stop a reactant by itself. A window is where growth is self-limited, the metal's share of the deposit is within 9 at.% of the film's, the precursor doesn't go on depositing with its residues, and no foreign solid is named. One is named only if it's favoured at the end of every dose (in unlimited growth, of the precursor's), among the elements and the incomplete set of compounds, nearly all binary, that were calculated. The face also has to hold over one atom a nm² of each of its foreign elements, even if only in whole ligands, so a solid may be favoured within a window too. Of several, the one that gains most for each of its atoms is named, though another may be more stable. All four functionals put every checked deposition from a halide, a carbonyl or RuO4 too far uphill, by about half of its enthalpy's mean size, so a lack of growth, or etching, may be false even where they agree.", "doubt": "For this halide the functionals may err downhill. rev-vdW-DF2's enthalpy of 1/2 [CoCl2]2(g) → Co(s) + Cl2(g) at 25 °C is 0.99 eV, 40% under ωB97M-V's 1.66 (which uses the metal's measured sublimation), and optB88-vdW's is near it. So their growth, above all by the precursor alone, may be false or begin too cold. Any metal from the precursor by itself grows at this compound face's rates, though it would soon cover the face, so such growth may be false. In rev-vdW-DF2 CoCl2's dose is over 10,000 times its vapour pressure at 50 to 225 °C, so it would probably just condense there. The model doesn't let it, so any growth there may be false. In rev-vdW-DF2 at 225 to 400 °C a dose converts or removes nearly all of the main solid in the one layer within reach, so with a deeper reach it might go on.", "rev-vdW-DF2": {"outcomes": {"50 to 125 °C": "no growth of CoSi", "150 to 200 °C": "self-limited growth, off the film's composition", "225 to 325 °C": "self-limited growth, off the film's composition; a dose converts or removes nearly all of the main solid within reach, so the amounts may depend on that assumed depth", "350 to 650 °C": "unlimited growth, off the film's composition; a dose converts or removes nearly all of the main solid within reach, so the amounts may depend on that assumed depth"}, "°C": [100, 150, 200, 250, 300, 350, 400], "Co in a cycle": [0, 1.0, 10, 15, 34, 42], "Si in a cycle": [0, 2.0, 21, 31, 40, 69, 83], "Co from the precursor alone": [0, 0.017, 0, 0.021, 0.18, 2.0], "at_125_°C_where_the_cycles_give_no_growth": {"left_on_each_nm2": {"CoCl2*": 4.2}, "most_limiting_step": "CoCl* → Co* + Cl*, in the dose and purge of SiH3Cl. Its barrier on the bare face is 0.80 eV. Made ten times faster both ways, it raises the growth a few cycles later from 0.018 to 0.2, the most of 13 tried that pile up no residue. Over the last 20 of 200 more cycles the mean growth is 0.2 with that haste, and 0.018 without. It makes a bare adatom, which real growth may not need."}}, "r²SCAN+rVV10": {"°C": [100, 150, 200, 250, 300, 350, 400], "Co in a cycle": [0, 0, 15], "Si in a cycle": [0, 0, 30], "Co from the precursor alone": [0, 0, 0.018, 0, 0.0068, 0], "at_200_°C_where_the_cycles_give_no_growth": {"most_limiting_step": "CoCl* → Co* + Cl*, in the dose and purge of SiH3Cl. Its barrier on the bare face is 0.92 eV. Made ten times faster both ways, it raises the growth a few cycles later from 0.12 to 0.71, the most of 11 tried that pile up no residue. Over the last 20 of 200 more cycles the mean growth is 0.71 with that haste, and 0.12 without. It makes a bare adatom, which real growth may not need."}}, "optB88-vdW": {"outcomes": {"50 to 125 °C": "no growth of CoSi", "150 to 200 °C": "self-limited growth, off the film's composition", "225 to 300 °C": "self-limited growth, off the film's composition; a dose converts or removes nearly all of the main solid within reach, so the amounts may depend on that assumed depth", "325 to 650 °C": "unlimited growth, off the film's composition; a dose converts or removes nearly all of the main solid within reach, so the amounts may depend on that assumed depth"}, "°C": [100, 150, 200, 250, 300, 350, 400], "Co in a cycle": [0, 2.4, 12, 23, 35, 36], "Si in a cycle": [0.0097, 4.8, 24, 33, 46, 71, 72], "Co from the precursor alone": [0, 0.021, 0.009, 0.03, 0.013, 0.81], "at_125_°C_where_the_cycles_give_no_growth": {"left_on_each_nm2": {"CoCl2*": 4.1}, "most_limiting_step": "CoCl* → Co* + Cl*, in the dose and purge of SiH3Cl. Its barrier on the bare face is 0.79 eV. Made ten times faster both ways, it raises the growth a few cycles later from 0.12 to 1.2, the most of 13 tried that pile up no residue. Over the last 20 of 200 more cycles the mean growth is 1.2 with that haste, and 0.12 without. It makes a bare adatom, which real growth may not need."}}, "RPBE": {"outcomes": {"50 °C": "no growth of CoSi", "75 to 100 °C": "self-limited growth, off the film's composition", "125 to 650 °C": "self-limited growth, off the film's composition; a dose converts or removes nearly all of the main solid within reach, so the amounts may depend on that assumed depth"}, "°C": [100, 150, 200, 250, 300, 350, 400], "Co in a cycle": [10, 15, 24, 27, 28, 26], "Si in a cycle": [30, 40, 48, 54, 56, 53], "Co from the precursor alone": [0.011, 0, 0.0069, 0.024, 0, 0, 0], "at_50_°C_where_the_cycles_give_no_growth": {"left_on_each_nm2": {"Si*": 15, "CoCl2*": 3.9}, "most_limiting_step": "CoCl* → Co* + Cl*, in the dose and purge of SiH3Cl. Its barrier on the bare face is 0.74 eV. Made ten times faster both ways, it raises the growth a few cycles later from 0.095 to 0.91, the most of 12 tried that pile up no residue. Over the last 20 of 200 more cycles the mean growth is 0.91 with that haste, and 0.095 without. It makes a bare adatom, which real growth may not need."}}, "rev-vdW-DF2, if every adsorbate crowds every other": {"50 to 125 °C": "no growth of CoSi", "150 °C": "self-limited growth, off the film's composition", "175 °C": "no growth of CoSi", "200 to 250 °C": "self-limited growth, off the film's composition", "275 to 325 °C": "self-limited growth, off the film's composition; a dose converts or removes nearly all of the main solid within reach, so the amounts may depend on that assumed depth", "350 to 650 °C": "no growth of CoSi"}, "rev-vdW-DF2, if a metal atom can join or leave the film with one halogen, as at a kink": {"50 to 250 °C": "self-limited growth, off the film's composition; a dose converts or removes nearly all of the main solid within reach, so the amounts may depend on that assumed depth", "275 °C": "unlimited growth, off the film's composition, with solid CoCl2 favoured; a dose converts or removes nearly all of the main solid within reach, so the amounts may depend on that assumed depth", "300 to 650 °C": "unlimited growth, off the film's composition; a dose converts or removes nearly all of the main solid within reach, so the amounts may depend on that assumed depth"}}, "one_simulated_cycle": {"about": "Cycle 4 of rev-vdW-DF2's simulation at 250 °C, on each nm². Only the largest amounts are given.", "doses": [{"dose": "CoCl2", "gases_given_off_less_taken_up": {"[CoCl2]2(g)": -7.7, "SiCl2(g)": 6.9, "SiCl4(g)": 0.1, "CoCl2(g)": 0.058}, "left_after_its_purge": {"CoCl2*": 3.7, "SiCl3*": 3.3}, "change_in_solids": {"CoSi(s)": 15, "CoSi2(s)": -5.0, "Co2Si(s)": 0.75}}, {"dose": "SiH3Cl", "gases_given_off_less_taken_up": {"H2(g)": 110, "SiH3Cl(g)": -77, "SiCl2(g)": 25, "SiHCl3(g)": 14, "SiH2Cl2(g)": 0.071, "HCl(g)": 0.036}, "left_after_its_purge": {"Si*": 16, "Cl*": 1.0}, "change_in_solids": {"CoSi2(s)": 20, "CoSi(s)": -15, "Co2Si(s)": -0.75}}]}, "simulated_window_up_to_400_°C": {"rev-vdW-DF2": "none", "r²SCAN+rVV10": "none", "optB88-vdW": "none", "RPBE": "none", "agreement": "No functional has one.", "rev-vdW-DF2, if every adsorbate crowds every other": "none", "rev-vdW-DF2, if a metal atom can join or leave the film with one halogen, as at a kink": "none", "self-limited growth, without the window's other conditions": {"rev-vdW-DF2": "150 to 325 °C", "r²SCAN+rVV10": "225 to 400 °C", "optB88-vdW": "150 to 300 °C", "RPBE": "75 to 400 °C"}}}